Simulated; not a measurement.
{"series": "The residual resistivity of Al3Sc (L12) with Pd on sites of Al", "what_changes": "their number", "about": "These values are gathered from the members' own records, and the series may have further members that aren't given here. A pair of members is compared in the methods that have both. The methods disagree on it if two put it in opposite orders, each by more than any stated margin, and it's otherwise too close to tell if one is within that margin. Signs are counted likewise. A percentage is null where the mean size is within the margin. Agreement between methods doesn't show that they're right.", "quantities": [{"quantity": "the residual resistivity, in µΩ·cm", "methods_and_checks": ["The Kubo–Greenwood formula on plane-wave DFT in VASP, with our own extrapolation from an added scattering rate η to none, in three random supercells of about 200 sites, with their atoms at rest after relaxations by a learned potential and then PBEsol. The cells' scatter leaves a value unsure by several per cent or more, in all the methods alike, so close members' order is unsure. We didn't calculate whether a crystal would hold so much disorder. We compared about 680 of our results with about 3 defects for each 100 sites, in PBEsol, with the dilute limit by another method and program, which they needn't match exactly. In hosts with ample carriers, about 530 defects with no spin gave a median of 0.99 times that limit, with four fifths between 0.78 and 1.22 times, and all between 0.3 and 2.5. Another 70 weak scatterers, whose limit is under 5 µΩ·cm, gave 0.8 to 2.3 times, and 34 that were run with spin 0.2 to 1.9. In semimetals and other hosts with few carriers, 46 gave 0.1 to 3.3 times. That leaves out the cases that we call unresolved and ten whose guests lay in another place, and no larger amount was compared. The functionals share these errors, so their spread is no bound on them. This method narrowly passed its lab check on crystals. r²SCAN (or PBEsol, for three with moments) was off by a factor of 1.32 on average, where our limit for passing is 1.35, against the measured residual resistivities of 21 crystals with 2 to 26% of vacancies or solutes. It gave 0.6 to 1.3 times the measured value, but 3.5 times for one nitride whose perfect crystal is unstable. It put in the right order all ten pairs that differ only in amount, and whose measured values differ by over 20%. None had interstitials or exchanged atoms, and none was of NiAl, TiN, Ru, Mo, Rh or Ir."], "members": [{"member": "2.9 for each 100 of all its sites, which is 4% of its Al sites", "r²SCAN": 30.5, "PBEsol": 29.9, "LDA": 30.1}, {"member": "12.0 for each 100 of all its sites, which is 16% of its Al sites", "r²SCAN": 94.8, "PBEsol": 93.6, "LDA": 93.9}], "agreement": {"margin": 2.0, "all methods": {"on_each_member's_sign": {"agree": 2, "disagree": 0}, "on_each_pair's_order": {"agree": 1, "disagree": 0}}, "PBEsol against r²SCAN": {"on_each_member's_sign": {"agree": 2, "disagree": 0}, "on_each_pair's_order": {"agree": 1, "disagree": 0}, "mean_difference": -0.9, "mean_absolute_difference_as_percent_of_the_mean_size": 1.4, "mean_absolute_difference_in_changes_between_members_as_percent_of_their_mean_size": 0.9}, "LDA against r²SCAN": {"on_each_member's_sign": {"agree": 2, "disagree": 0}, "on_each_pair's_order": {"agree": 1, "disagree": 0}, "mean_difference": -0.65, "mean_absolute_difference_as_percent_of_the_mean_size": 1.0, "mean_absolute_difference_in_changes_between_members_as_percent_of_their_mean_size": 0.8}}}]}